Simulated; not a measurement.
{"formula": "YNiSb", "space_group": "F-43m", "property": "doping limits", "method": {"name": "r²SCAN supercells of the charged native defects, at one k-point, corrected for their size, and set against HSE06's band edges", "program": "VASP 6.6.1, with our DFT code for the band edges and the permittivity, and pydefect 0.10.1 for the correction", "known_error": "Where two crystals' limits differed by 0.75 eV or more, the one with the lower value had reached the higher measured carrier density in 26 of 26 p-type pairs, mostly against three oxides, and 36 of 47 n-type ones, and in wide gaps the limits can be too hopeful by 0.7 eV or more."}, "notes": ["A limit is the Fermi level at which the first of these native defects costs nothing, and says nothing of whether a dopant dissolves or is shallow."], "caution": "The crystal's structure or ground state is in some doubt; see the notes after the results.", "structure": {"cell": {"a": 6.33}, "sites": [["Y", "4a", 0, 0, 0], ["Ni", "4c", 0.25, 0.25, 0.25], ["Sb", "4b", 0.5, 0.5, 0.5]], "relaxed_in": "r²SCAN", "starting_structure": "a measured one from the Crystallography Open Database"}, "values": {"host_band_gap_eV": 0.44, "p_type_limit_above_valence_band_eV": -0.97, "n_type_limit_below_conduction_band_eV": -0.96, "growth_for_these_limits": "the best for each doping"}, "ground_state": {"method": "r²SCAN", "program": "our DFT code", "energy_above_hull_meV_per_atom": 0, "magnetic_order": "none"}, "notes_on_the_results": {"notes": ["The limits are from vacancies of Y, Ni and Sb; interstitial Y, Ni and Sb; the antisites Y on Ni, Y on Sb, Ni on Y, Ni on Sb, Sb on Y and Sb on Ni. Net charges are in brackets, with any spin. The elements' usual charges are no guide here, so each is taken with its electrons paired at growing charges of both signs, up to one that is too great for it, and beyond 4 only as far as its ions' full charges lead. One that involves only Y keeps its usual charge, though. Unpaired electrons are tried where one of those states has a level for them. A listed state needn't be the defect's stable one anywhere in the gap, and at a high charge may include carriers that the host traps beside it. High spins are tried on an added Ni atom, but seldom on those around a defect. A defect that rebuilds its bonds in a way that wasn't calculated may cost less, which would make a limit too hopeful. The supercell has 48 atoms, and its images lie 11.0 Å apart. There, at one mean-value k-point, away from Γ, VASP relaxed 154 defect structures with PBEsol, and then, with r²SCAN, each defect's best at each charge that it held. A relaxation stops, often at its first step in the second functional, once it is predicted to gain under 4 meV more in the first or 8 meV in the second, and that gain is counted. One that runs out of steps may have up to 50 meV left. The size correction (after Kumagai and Oba) uses a static permittivity of 19.7.", "Aligned by the mean electrostatic potential, HSE06's valence-band top lies 0.12 eV below r²SCAN's, and its conduction-band bottom 0.06 eV below r²SCAN's, whose gap is 0.38 eV with the supercell's settings. These values leave out spin–orbit coupling, which narrows the ground state's gap by 0.04 eV. The chemical potentials are bounded by the crystal's competing phases, calculated in our DFT code with r²SCAN at 0 K. Any lower form of its own formula is ignored.", "p-type limit: −0.97 eV, counted from the valence-band top into the gap, and so inside the band. Only with the Fermi level there would interstitial Ni (2+, spin 1) cost nothing. This is in the growth that favours p-type doping most, with chemical potentials, counted from the elements at 0 K, of −0.90 eV for Y, −0.17 eV for Ni and −1.90 eV for Sb, in equilibrium with solid YSb from the Materials Project and solid Y₅Ni₁₉ (structure by analogy).", "In that growth, with the Fermi level at the valence-band top, the formation energies, in the order in which the donors would pin it, are 1.94 eV for interstitial Ni (2+, spin 1), 4.08 eV for interstitial Ni (4+), 3.08 eV for interstitial Y (3+), 4.82 eV for Y on Sb (4+), 4.02 eV for Y on Sb (3+, spin 1/2), 4.08 eV for the Sb vacancy (3+), 6.19 eV for Sb on Ni (4+, spin 1/2), 3.26 eV for the Sb vacancy (2+, spin 1/2), 1.63 eV for interstitial Ni (+, spin 1/2), 5.00 eV for Ni on Y (3+, spin 1), 3.49 eV for Y on Sb (2+), 5.75 eV for Sb on Ni (3+), 5.82 eV for Y on Ni (3+), 4.20 eV for Ni on Y (2+, spin 1/2), 6.39 eV for interstitial Sb (3+), 2.44 eV for Ni on Sb (+), 4.91 eV for Sb on Y (2+), 2.73 eV for the Sb vacancy (+), 5.77 eV for Sb on Ni (2+, spin 1/2), 3.37 eV for Y on Sb (+, spin 3/2), 3.79 eV for Ni on Y (+, spin 2), 4.49 eV for Sb on Y (+, spin 1/2), 5.82 eV for Sb on Ni (+) and 6.51 eV for interstitial Sb (+). Where a defect costs more at a greater charge, by these energies it never takes that charge with the Fermi level in the gap. Interstitial Ni (2+, spin 1) has 4 Sb at 2.74 Å, 4 Y at 2.85 Å and 6 Ni at 3.08 to 3.11 Å.", "n-type limit: −0.96 eV, counted from the conduction-band bottom into the gap, and so inside the band. Only with the Fermi level there would the Y vacancy (3−) and Ni on Sb (3−, spin 1) cost nothing. This is in the growth that favours n-type doping most, with chemical potentials, counted from the elements at 0 K, of −1.25 eV for Y, −0.17 eV for Ni and −1.55 eV for Sb, in equilibrium with solid YSb from the Materials Project.", "In that growth, with the Fermi level at the conduction-band bottom, the formation energies, in the order in which the acceptors would pin it, are 2.89 eV for the Y vacancy (3−), 2.89 eV for Ni on Sb (3−, spin 1), 3.54 eV for Ni on Y (3−), 2.48 eV for Ni on Sb (2−, spin 1/2), 2.87 eV for the Y vacancy (2−, spin 1/2), 3.15 eV for Ni on Y (2−, spin 1/2), 3.89 eV for Y on Sb (2−), 2.57 eV for Ni on Sb (−, spin 1), 3.11 eV for Ni on Y (−, spin 1), 3.30 eV for the Sb vacancy (−), 3.83 eV for Y on Sb (−, spin 1/2), 5.88 eV for Sb on Ni (−), 5.93 eV for Y on Ni (−) and 7.39 eV for interstitial Sb (−). Where a defect costs more at a greater charge, by these energies it never takes that charge with the Fermi level in the gap. Around the Y vacancy (3−), its 4 nearest Ni (at first 2.74 Å away) move about 0.05 Å outwards, and its 6 nearest Sb (at first 3.17 Å away) move about 0.1 Å inwards.", "The Ni vacancy (2+), the Ni vacancy (+), interstitial Ni (3+), interstitial Ni (5+), Y on Sb (6+), Y on Sb (5+), Ni on Y (4+), Ni on Sb (3+), Ni on Sb (2+), Sb on Y (4+) and Sb on Y (3+) are left out, since each doesn't hold that charge here, and takes electrons from the valence band or from distant atoms. Interstitial Sb (2+), Y on Ni (+), the Ni vacancy (2−), the Ni vacancy (−), the Sb vacancy (3−), the Sb vacancy (2−), interstitial Ni (2−), interstitial Ni (−), interstitial Sb (3−), interstitial Sb (2−), Y on Ni (3−), Y on Ni (2−), Y on Sb (4−), Y on Sb (3−), Sb on Y (2−), Sb on Y (−), Sb on Ni (3−) and Sb on Ni (2−) are left out, since each doesn't hold that charge here, and gives electrons to the conduction band or to distant atoms. Whether a defect holds a charge was tested only in PBEsol or r²SCAN, so a state that is left out might be held with the Fermi level between r²SCAN's band edge and HSE06's. The p-type limit lies beyond r²SCAN's own band edge, so such a state could pin the Fermi level sooner. A hole or an electron in a wide orbital that is made of a band's own states is taken to move with that band's edge from r²SCAN to HSE06. The formation energies above include that change, which is 0.24 eV for the Sb vacancy (3+), 0.12 eV for the Sb vacancy (2+, spin 1/2), 0.49 eV for interstitial Ni (4+), −0.13 eV for interstitial Sb (+), 0.24 eV for Y on Sb (4+), 0.12 eV for Y on Sb (3+, spin 1/2), 0.37 eV for Ni on Y (3+, spin 1), 0.24 eV for Ni on Y (2+, spin 1/2), −0.13 eV for Sb on Ni (+), −0.13 eV for Sb on Ni (3+), −0.06 eV for Sb on Ni (2+, spin 1/2), −0.13 eV for the Sb vacancy (−), −0.13 eV for Y on Ni (−), −0.26 eV for Y on Sb (2−), −0.26 eV for Y on Sb (−, spin 1/2), −0.06 eV for Ni on Sb (−, spin 1), −0.13 eV for Ni on Sb (3−, spin 1), −0.19 eV for Ni on Sb (2−, spin 1/2) and −0.26 eV for Sb on Ni (−). Far inside a band, a charge state that wasn't calculated can form first. So may one that the defect doesn't hold at the band's edge. Such a limit can therefore be too hopeful, by up to about 1 eV.", "The remaining notes are on the crystal's structure and ground state.", "Without spin–orbit coupling, a narrow gap in r²SCAN of a compound of Sb, Te, Hg or Tl can be too wide as well as too narrow."]}, "run_times": {"this_property": ["Our DFT code, r²SCAN single point (3 atoms, 5×5×5 k-mesh): 6 s on 4 vCPUs (AMD EPYC).", "Our DFT code, HSE06 single point with band energies (3 atoms, 6×6×6 k-mesh, bands at 1 k-point): 15 s on 16 vCPUs (AMD EPYC).", "Our DFT code, r²SCAN single point with band energies (3 atoms, 7×7×7 k-mesh, bands at 4 k-points): 5 s on 4 vCPUs (AMD EPYC).", "Our DFT code, r²SCAN DFPT Γ-point phonons, permittivity and Born charges with their ground state (3 atoms, 7×7×7 k-mesh, further k-points of its own for the field's response): 22 s on 4 vCPUs (AMD EPYC).", "pydefect, finite-size charge corrections, 206 runs: 1 to 4 s each on 4 vCPUs (AMD EPYC), summing to 8.0 min.", "Its runs, timed or not, include those on the perfect crystal, and any on an element, but not those behind its hull of competing phases."]}}